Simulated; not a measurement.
{"formula": "Cs2Gd2Bi2S", "space_group": "I4/mmm", "property": "electric field gradients and quadrupole couplings", "method": {"name": "r²SCAN+rVV10", "program": "dft", "known_error": "In our tests on 74 crystals, none a known magnet or with a U, 83 quadrupole couplings lay typically 10% from the measured ones, but small ones can be far off, and in four salts with nearly degenerate d orbitals Fe's Mössbauer splittings were mostly 1.6 to 3 times too large."}, "notes": ["The gradients are for atoms at rest. Vzz is the tensor's principal value of largest size. A coupling is the size of eQVzz/h, for the isotope's tabulated quadrupole moment Q (Stone, IAEA, INDC(NDS)-0833, 2021, and for Bi arXiv:2503.19488). The gradients are calculated with harder PAW data than usual, which can change the gradients at elements other than Bi by about a tenth.", "Spin–orbit coupling is left out, which can move the gradients at and beside Gd and Bi. In our tests it moved some heavy elements' by next to nothing, and Bi's in Bi₂Se₃ by over half.", "The gradient at Gd is less sure than the known error says: in our tests on three metals, Gd's was 0.4 to 1.6 times the measured one.", "The gradients are those of the magnetic state, whose order, uneven filling of the orbitals or slight distortion can give a site a gradient or an asymmetry that the structure's symmetry forbids. Where it makes a site's atoms differ, the largest is given. An NQR line leaves out the hyperfine field of that order, which would split it."], "caution": "Some of these results are doubtful; see the notes after them.", "structure": {"cell": {"a": 5.333, "c": 19.408}, "sites": [["Cs", "4e", 0, 0, 0.1834], ["Gd", "4c", 0, 0.5, 0], ["Bi", "4e", 0, 0, 0.3945], ["S", "2a", 0, 0, 0]], "relaxed_in": "r²SCAN+rVV10", "starting_structure": "a guess, made by putting other elements into another crystal's structure, and relaxing or resizing it with learned potentials"}, "values": {"sites": {"Cs": {"Vzz_1e21_V_per_m2": -3.76, "asymmetry": 0.0, "isotope": "133Cs", "quadrupole_coupling_size_MHz": 0.312, "highest_NQR_line_MHz": 0.067}, "Gd": {"Vzz_1e21_V_per_m2": -16.2, "asymmetry": 0.99, "isotope": "155Gd", "quadrupole_coupling_size_MHz": 497, "highest_NQR_line_MHz": 286}, "Bi": {"Vzz_1e21_V_per_m2": -6.75, "asymmetry": 0.0, "Vzz_axis": "along c", "isotope": "209Bi", "quadrupole_coupling_size_MHz": 68.9, "highest_NQR_line_MHz": 11.5}, "S": {"Vzz_1e21_V_per_m2": 1.16, "asymmetry": 0.0, "isotope": "33S", "quadrupole_coupling_size_MHz": 1.94, "highest_NQR_line_MHz": 0.971}}}, "ground_state": {"method": "r²SCAN+rVV10", "program": "dft", "energy_above_hull_meV_per_atom": 4, "magnetic_order": "ferromagnetic", "kind_of_order_is_decided_in_this_method": false}, "notes_on_the_results": {"notes": ["By Löwdin's projections, Bi's p orbital along the axis of Vzz holds 1.31 electrons, and the two across it 1.29 each on average. These counts move charge from anions to cations, so they compare only between sites with like neighbours, and to about 0.03 electron. In our tests an imbalance of under 0.2 electron followed the gradient poorly.", "At Cs, Gd and S, a coarser mesh of k-points may change the gradient by up to a quarter, or by 0.04 × 10²¹ V/m² where it is small.", "Where the asymmetry is near 1, Vzz's sign and axis say little.", "The remaining notes are on the crystal's structure and ground state.", "The magnetic order is undecided, since the lowest states are too close to rank with confidence.", "r²SCAN+rVV10 can choose the wrong magnetic order in a metal."]}, "run_times": {"this_property": ["r²SCAN+rVV10 single point with electric field gradients, 2 runs (7 atoms, spin-polarised, 800 eV cutoff): 2.2 min (1,728 k-points) and 3.7 min (800 k-points) on 16 vCPUs.", "r²SCAN+rVV10 single point (7 atoms, 392 k-points, spin-polarised): 33 s on 16 vCPUs (Intel Xeon).", "Together these used 1.7 vCPU-hours."]}}